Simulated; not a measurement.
{"formula": "KZnBi", "space_group": "P6_3/mmc", "property": "electric field gradients and quadrupole couplings", "method": {"name": "r²SCAN+rVV10", "program": "dft", "known_error": "In our tests on 74 crystals, 83 quadrupole couplings of various elements lay typically 10% from the measured ones, and within 25% four times in five, though small ones can be far off."}, "notes": ["The gradients are for atoms at rest. Vzz is the tensor's principal value of largest size. A coupling is the size of eQVzz/h, for the isotope's tabulated quadrupole moment Q (Stone, IAEA, INDC(NDS)-0833, 2021, and for Bi arXiv:2503.19488). The gradients are calculated with harder PAW data than usual, which can change the gradients at elements other than Bi by about a tenth.", "Spin–orbit coupling is left out, which can move the gradients at and beside Bi. In our tests it moved some heavy elements' by next to nothing, and Bi's in Bi₂Se₃ by over half.", "The remaining notes are on the crystal's structure and ground state.", "The ground state's two gaps alone don't show whether spin–orbit coupling has inverted the bands."], "caution": "Some of these results are doubtful; see the notes after them.", "values": {"sites": {"K": {"Vzz_1e21_V_per_m2": -0.37, "asymmetry": 0.0, "isotope": "39K", "quadrupole_coupling_size_MHz": 0.543, "highest_NQR_line_MHz": 0.272}, "Zn": {"Vzz_1e21_V_per_m2": 9.58, "asymmetry": 0.0, "isotope": "67Zn", "quadrupole_coupling_size_MHz": 28.3, "highest_NQR_line_MHz": 8.48}, "Bi": {"Vzz_1e21_V_per_m2": -35.2, "asymmetry": 0.0, "Vzz_axis": "along c", "isotope": "209Bi", "quadrupole_coupling_size_MHz": 359, "highest_NQR_line_MHz": 59.9}}}, "structure": {"cell": {"a": 4.646, "c": 10.465}, "sites": [["K", "2a", 0, 0, 0], ["Zn", "2c", "1/3", "2/3", 0.25], ["Bi", "2d", "1/3", "2/3", 0.75]], "relaxed_in": "r²SCAN+rVV10", "starting_structure": "a calculated one from the Alexandria database"}, "ground_state": {"method": "r²SCAN+rVV10", "program": "dft", "energy_above_hull_meV_per_atom": 0, "magnetic_order": "none"}, "notes_on_the_results": {"notes": ["By Löwdin's projections, Bi's p orbital along the axis of Vzz holds 1.68 electrons, and the two across it 1.44 each on average. These counts move charge from anions to cations, so they compare only between sites with like neighbours, and to about 0.03 electron. In our tests such counts followed large changes of a gradient, but not always those of about 10%.", "At K and Zn, a coarser mesh of k-points may change the gradient by up to a quarter, or by 0.04 × 10²¹ V/m² where it is small.", "The remaining notes are on the crystal's structure and ground state.", "Learned potentials relaxed some other structures of this formula and put them higher, and DFT didn't calculate them, so one may still be lower.", "The ground state's bands, in r²SCAN+rVV10, touch or overlap only slightly, and that functional can close a real gap."]}, "run_times": {"this_property": ["r²SCAN+rVV10 single point with electric field gradients (6 atoms, 2,400 k-points, 800 eV cutoff): 28 s on 16 vCPUs (Intel Xeon).", "r²SCAN+rVV10 single point with electric field gradients (6 atoms, 1,176 k-points, 800 eV cutoff): 80 s on 4 vCPUs (Intel Xeon).", "r²SCAN+rVV10 single point (6 atoms, 605 k-points): 12 s on 4 vCPUs (Intel Xeon).", "Together these used 14 vCPU-minutes."]}}